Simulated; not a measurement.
{"material": "amorphous SiO₂/largely crystalline HfO₂ with an oxide layer of 75% Ag and 25% Mg", "family": "dipole layers between amorphous silica and largely crystalline hafnia", "design": {"dopant": "Mg", "codopant": "Ag", "share": 75}, "added_cations_1e14_per_cm2": {"Ag": 5.44, "Mg": 1.81}, "method": "Learned potentials made this structure. NEP89 quenched the two films, and PET-MAD relaxed them, and then, with every mass set to 25 u, melted the middle of the stack at 5000 K, held it at 3200 K for 4.5 ps, cooled it to 1400 K in 9 ps and then to 100 K, and relaxed it. r²SCAN at 500 eV (PAW, Γ point, dipole correction) then relaxed it for up to 12 steps, towards 0.12 eV/Å. Atoms tagged 0 stayed where the potentials put them, and those tagged 2 moved as one body. The undoped stacks' and crystalline oxides' values were calculated beforehand in the DFT code, with the same PAW files. A threshold shift is the vacuum step of a blank, which is the same stack with a layer of HfO₂, less this stack's.", "check_against_measurements": "This method missed its check: for six elements, differences between mean shifts were 0.32 V off, where 0.25 was allowed and predicting no change gives 0.44. That supports a large change's direction, and not its size. The other quantities are unchecked. No measured shift was compared for Ag.", "limits": "There is no silicon channel, gate metal or fixed charge, and the layer was put at the interface by hand. The potentials have no explicit long-range electrostatics. PET-MAD's energies favour large dipoles more than r²SCAN's do, so it probably exaggerates differences between layers. The slab's free faces can set its gap. The melt's height is fixed by an assumed volume for each oxide, which the added thickness mostly repeats.", "note": "This is one small glass. Its step scatters from glass to glass by 0.6 to 1.2 V, depending on the layer, so only the mean of many is a prediction. A state's shares are as the DFT code divides it among the atoms, and another division would give other shares.", "zero_of_the_shifts": "The blank only adds HfO₂ to HfO₂, which should shift nothing, yet its vacuum step lies 0.26 ± 0.05 V from that of the stack with no layer, for an unknown cause. So the zero of these shifts is unsure by about that much, and those from the blank were mostly more negative than the measured ones.", "threshold_shift_of_all_cells_V": {"mean": -0.831, "standard_error": 0.078, "cells": 123, "mean_from_the_stack_with_no_layer": -0.569}, "r2SCAN": {"vacuum_step_hafnia_less_silica_eV": -1.475, "slab_gap_eV": 2.429, "highest_filled_state_shares": {"O": 0.38, "Si": 0.01, "Hf": 0.02, "Ag": 0.59, "Mg": 0.0}, "lowest_empty_state_shares": {"O": 0.42, "Si": 0.03, "Hf": 0.05, "Ag": 0.49, "Mg": 0.01}, "threshold_shift_V": -0.47, "largest_force_left_eV_per_angstrom": 0.063, "dopants": {"Ag": {"effective_coordination_number": 2.92, "oxygen_bond_angstrom": 2.294, "share_of_its_oxygens_on_Si": 0.53, "share_of_its_oxygens_on_Hf": 0.47}, "Mg": {"effective_coordination_number": 4.28, "oxygen_bond_angstrom": 2.048, "share_of_its_oxygens_on_Si": 0.56, "share_of_its_oxygens_on_Hf": 0.44}}, "Si_O_Si_bridges": 45, "oxygens_on_one_Si": 7, "O_O_bonds": 0}, "structure_from_the_learned_potentials": {"cell_angstrom": [10.5, 10.5, 28.0], "elements": "O O O O O Si Si O Si Si Si Si O O O O O O Si O O O Si O Si Si O Si Si O O O O O O Si O O O O Si O O O O Si Si Si O O O Si Si Si O O O O O O O Si O O O Si O O Si Si O O Hf Hf O Hf Hf O Hf O O O O O Hf O O O O Hf O O Hf Hf Hf Hf Hf O Hf O O Hf Hf O O O O O O O O Hf O O Hf O Hf O O O O O Hf O O Hf O O O O O Hf O O O O Hf O Hf O O O Hf O O Ag Ag O O Ag Mg O Mg Ag Ag O Ag", "tags": "1110001010101101001111000100110001011100111010110101001111011100011100002121211222111211111221211111222121112222222222212111111221222111211212221111111111111", "positions_angstrom": [[7.581, 0.639, 9.753], [1.101, 8.009, 9.25], [10.01, 8.542, 12.516], [3.056, 2.138, 5.138], [9.836, 2.84, 7.43], [6.588, 8.017, 8.387], [9.527, 6.997, 12.141], [6.633, 6.939, 7.183], [2.703, 8.229, 9.133], [5.746, 5.693, 6.695], [5.978, 3.272, 11.328], [9.728, 3.36, 5.876], [9.521, 9.485, 10.158], [3.686, 0.606, 13.21], [7.892, 8.933, 8.232], [2.902, 1.449, 10.837], [4.562, 0.267, 6.305], [6.863, 2.815, 7.37], [6.764, 7.884, 11.502], [0.689, 2.679, 11.917], [7.27, 2.328, 11.761], [6.532, 7.498, 9.929], [1.737, 2.535, 5.971], [1.404, 1.349, 7.047], [3.181, 6.99, 6.55], [0.621, 6.521, 9.704], [0.522, 5.616, 8.379], [4.098, 9.515, 7.171], [9.883, 9.919, 11.653], [9.289, 5.819, 15.616], [2.936, 9.624, 8.323], [5.341, 8.984, 8.06], [10.031, 4.957, 6.001], [0.856, 0.087, 11.69], [1.696, 6.51, 6.149], [1.288, 1.523, 10.989], [5.478, 0.634, 11.26], [2.346, 7.472, 13.021], [3.284, 7.019, 8.185], [5.412, 4.876, 8.056], [4.153, 1.308, 11.859], [0.588, 1.63, 9.529], [6.277, 4.792, 11.786], [1.871, 3.975, 6.74], [4.661, 2.84, 12.21], [6.883, 3.196, 5.776], [10.305, 5.11, 14.571], [5.278, 5.732, 12.701], [3.531, 8.483, 6.049], [10.209, 5.978, 13.157], [0.426, 2.668, 5.015], [2.82, 6.835, 11.644], [5.512, 3.273, 8.17], [0.095, 1.511, 8.003], [9.771, 6.6, 10.577], [5.524, 7.334, 12.404], [1.722, 5.989, 10.769], [7.932, 7.017, 12.23], [6.562, 4.777, 5.646], [7.111, 9.429, 11.723], [8.821, 0.592, 12.142], [8.59, 10.125, 9.007], [9.449, 0.382, 7.905], [4.343, 6.039, 5.97], [8.344, 2.953, 5.168], [7.156, 0.576, 11.333], [5.635, 3.024, 9.761], [3.36, 8.006, 10.604], [0.892, 5.282, 6.841], [4.426, 1.811, 5.928], [4.299, 2.592, 7.352], [5.72, 2.302, 5.08], [7.169, 1.773, 22.555], [0.157, 2.922, 18.834], [1.916, 0.63, 22.974], [0.224, 8.02, 18.914], [3.668, 1.78, 22.554], [7.367, 9.384, 17.378], [8.912, 0.226, 17.85], [1.913, 5.884, 22.982], [0.165, 3.033, 20.976], [8.916, 8.323, 22.923], [5.332, 6.904, 19.172], [1.354, 5.123, 15.128], [3.647, 2.97, 18.878], [5.42, 0.63, 22.977], [4.054, 6.951, 16.998], [7.32, 1.385, 17.269], [1.896, 9.401, 19.291], [7.125, 2.771, 18.845], [2.091, 1.696, 18.644], [0.163, 5.559, 21.167], [3.663, 7.034, 22.552], [1.647, 0.1, 17.524], [8.916, 9.691, 21.445], [5.368, 5.512, 17.71], [7.165, 8.014, 18.821], [10.493, 1.432, 17.302], [8.713, 5.32, 17.445], [1.816, 6.955, 18.382], [8.913, 5.882, 22.985], [0.165, 1.776, 22.555], [5.417, 9.694, 21.449], [5.423, 4.205, 19.35], [5.415, 5.886, 22.981], [9.073, 6.886, 18.713], [8.826, 4.159, 19.289], [9.785, 3.601, 14.168], [7.168, 0.308, 21.157], [5.415, 3.072, 22.929], [8.917, 3.068, 22.937], [1.915, 9.697, 21.446], [1.912, 8.325, 22.918], [0.165, 8.285, 20.965], [7.166, 7.03, 22.554], [0.165, 0.312, 21.159], [8.915, 4.44, 21.462], [7.175, 3.031, 20.976], [5.412, 8.326, 22.924], [5.449, 9.415, 19.129], [3.666, 8.286, 20.966], [8.894, 1.657, 19.25], [3.823, 0.072, 15.081], [3.537, 9.738, 17.29], [4.475, 1.548, 16.149], [5.675, 0.143, 17.392], [7.027, 6.66, 17.258], [7.17, 8.28, 20.967], [3.665, 5.558, 21.169], [5.493, 9.669, 15.533], [3.669, 0.312, 21.161], [5.416, 4.446, 21.459], [1.918, 3.071, 22.929], [5.284, 1.692, 18.8], [1.899, 4.126, 19.361], [7.026, 4.135, 17.323], [0.164, 7.032, 22.551], [3.695, 4.267, 17.335], [3.653, 8.107, 18.656], [8.914, 0.625, 22.975], [8.906, 9.38, 19.394], [7.168, 5.558, 21.168], [1.913, 4.444, 21.458], [3.668, 3.033, 20.972], [3.798, 5.566, 12.021], [2.156, 4.043, 13.13], [6.032, 7.575, 15.121], [0.035, 9.332, 17.386], [1.8, 0.262, 15.485], [1.461, 9.169, 13.999], [9.307, 2.58, 12.556], [5.316, 5.431, 14.271], [1.868, 5.219, 17.25], [0.722, 2.164, 14.987], [3.167, 7.024, 14.999], [0.063, 4.331, 17.447], [4.784, 3.486, 15.127]]}, "structure_after_r2SCAN": {"cell_angstrom": [10.5, 10.5, 28.0], "elements": "O O O O O Si Si O Si Si Si Si O O O O O O Si O O O Si O Si Si O Si Si O O O O O O Si O O O O Si O O O O Si Si Si O O O Si Si Si O O O O O O O Si O O O Si O O Si Si O O Hf Hf O Hf Hf O Hf O O O O O Hf O O O O Hf O O Hf Hf Hf Hf Hf O Hf O O Hf Hf O O O O O O O O Hf O O Hf O Hf O O O O O Hf O O Hf O O O O O Hf O O O O Hf O Hf O O O Hf O O Ag Ag O O Ag Mg O Mg Ag Ag O Ag", "tags": "1110001010101101001111000100110001011100111010110101001111011100011100002121211222111211111221211111222121112222222222212111111221222111211212221111111111111", "positions_angstrom": [[7.525, 0.604, 9.738], [1.084, 8.012, 9.242], [9.92, 8.508, 12.478], [3.056, 2.138, 5.138], [9.836, 2.84, 7.43], [6.588, 8.017, 8.387], [9.427, 6.969, 12.092], [6.633, 6.939, 7.183], [2.688, 8.225, 9.127], [5.746, 5.693, 6.695], [5.914, 3.225, 11.326], [9.728, 3.36, 5.876], [9.496, 9.474, 10.14], [3.492, 0.578, 13.097], [7.892, 8.933, 8.232], [2.823, 1.481, 10.76], [4.562, 0.267, 6.305], [6.863, 2.815, 7.37], [6.659, 7.844, 11.494], [0.6, 2.667, 11.93], [7.181, 2.253, 11.754], [6.474, 7.476, 9.915], [1.737, 2.535, 5.971], [1.404, 1.349, 7.047], [3.181, 6.99, 6.55], [0.582, 6.53, 9.687], [0.522, 5.616, 8.379], [4.098, 9.515, 7.171], [9.837, 9.904, 11.635], [8.902, 5.721, 15.527], [2.936, 9.624, 8.323], [5.341, 8.984, 8.06], [10.031, 4.957, 6.001], [0.802, 0.08, 11.683], [1.696, 6.51, 6.149], [1.219, 1.527, 10.992], [5.377, 0.588, 11.198], [2.223, 7.384, 12.959], [3.284, 7.019, 8.185], [5.412, 4.876, 8.056], [4.057, 1.281, 11.787], [0.514, 1.651, 9.54], [6.221, 4.733, 11.8], [1.871, 3.975, 6.74], [4.594, 2.783, 12.189], [6.883, 3.196, 5.776], [9.975, 5.039, 14.522], [5.183, 5.651, 12.69], [3.531, 8.483, 6.049], [10.057, 5.945, 13.135], [0.426, 2.668, 5.015], [2.764, 6.771, 11.601], [5.512, 3.273, 8.17], [0.095, 1.511, 8.003], [9.716, 6.602, 10.534], [5.441, 7.258, 12.404], [1.663, 5.946, 10.729], [7.842, 6.984, 12.182], [6.562, 4.777, 5.646], [6.985, 9.392, 11.733], [8.74, 0.53, 12.126], [8.575, 10.131, 8.997], [9.449, 0.382, 7.905], [4.343, 6.039, 5.97], [8.344, 2.953, 5.168], [7.06, 0.521, 11.307], [5.606, 3.002, 9.753], [3.322, 7.968, 10.603], [0.892, 5.282, 6.841], [4.426, 1.811, 5.928], [4.299, 2.592, 7.352], [5.72, 2.302, 5.08], [6.632, 1.493, 22.398], [-0.36, 2.652, 18.675], [1.38, 0.35, 22.818], [-0.29, 7.776, 18.753], [3.132, 1.5, 22.398], [6.83, 9.133, 17.252], [8.392, -0.024, 17.697], [1.376, 5.603, 22.826], [-0.371, 2.753, 20.819], [8.38, 8.043, 22.767], [4.832, 6.646, 19.061], [0.992, 5.002, 15.145], [3.142, 2.712, 18.711], [4.884, 0.349, 22.821], [3.603, 6.758, 16.896], [6.796, 1.14, 17.139], [1.363, 9.159, 19.137], [6.613, 2.526, 18.691], [1.576, 1.45, 18.482], [-0.373, 5.278, 21.011], [3.127, 6.753, 22.396], [1.14, -0.146, 17.371], [8.38, 9.411, 21.289], [4.868, 5.272, 17.586], [6.66, 7.752, 18.685], [9.977, 1.178, 17.151], [8.213, 5.078, 17.285], [1.312, 6.714, 18.262], [8.377, 5.601, 22.829], [-0.371, 1.496, 22.399], [4.881, 9.414, 21.293], [4.91, 3.943, 19.198], [4.879, 5.605, 22.825], [8.571, 6.623, 18.566], [8.298, 3.903, 19.122], [9.467, 3.552, 14.073], [6.632, 0.028, 21.001], [4.879, 2.792, 22.773], [8.38, 2.788, 22.781], [1.379, 9.417, 21.289], [1.376, 8.044, 22.762], [-0.372, 8.004, 20.809], [6.63, 6.75, 22.398], [-0.372, 0.031, 21.003], [8.379, 4.16, 21.306], [6.639, 2.751, 20.82], [4.876, 8.046, 22.768], [4.923, 9.154, 19.005], [3.13, 8.005, 20.81], [8.379, 1.392, 19.102], [3.376, 0.014, 14.944], [3.043, 9.53, 17.163], [3.951, 1.436, 16.112], [5.148, -0.093, 17.302], [6.529, 6.411, 17.127], [6.634, 8.0, 20.811], [3.128, 5.278, 21.013], [5.013, 9.578, 15.391], [3.133, 0.031, 21.005], [4.879, 4.166, 21.303], [1.381, 2.791, 22.773], [4.775, 1.44, 18.698], [1.371, 3.869, 19.191], [6.52, 3.888, 17.158], [-0.372, 6.752, 22.395], [3.198, 4.056, 17.208], [3.147, 7.878, 18.531], [8.378, 0.344, 22.819], [8.389, 9.116, 19.233], [6.631, 5.277, 21.012], [1.376, 4.164, 21.302], [3.131, 2.753, 20.816], [3.725, 5.495, 11.967], [2.01, 4.004, 13.252], [5.702, 7.502, 15.103], [-0.474, 9.083, 17.219], [1.344, 0.122, 15.342], [1.17, 8.898, 14.042], [9.168, 2.525, 12.466], [5.147, 5.294, 14.248], [1.365, 4.97, 17.195], [0.393, 2.117, 14.965], [2.864, 6.816, 14.914], [-0.462, 4.044, 17.279], [4.465, 3.337, 15.038]]}, "run_times": ["melt and quench of 2 cells with the learned potential PET-MAD, 64 runs (157 atoms): 2,581 to 6,597 s each on 4 vCPUs (AMD EPYC, Intel Xeon).", "r²SCAN relaxation, 125 runs (157 atoms): 120 to 1,118 s each on 16 vCPUs (AMD EPYC, Intel Xeon).", "HSE06 single point, 4 runs (157 atoms): 373 to 488 s each on 16 vCPUs (AMD EPYC)."]}